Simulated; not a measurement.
{"formula": "BiIn2AlSe6", "space_group": "C2/c", "property": "relaxed structure and formation energy", "method": {"name": "r²SCAN+rVV10", "program": "dft", "known_error": "On layered crystals in our tests, it missed measured formation enthalpies by 0.08 eV per atom and volumes by 1.9% on average. Its competing phases and elements may have used any of our builds. Put on one zero, their energies agreed within 0.13 meV per atom in nine of ten, but about one magnetic run in fifty ended in another state."}, "notes": ["A learned potential took the relaxation's first steps, and DFT finished it. No distortion of lower symmetry was looked for, except any that an order of spins or orbitals brings, so the crystal may be unstable against one.", "The values with spin–orbit coupling rest on a further run, with no atom moved. All the others leave it out. In our tests on four compounds of Pb, formation energies lay 0.12 eV per atom below measured enthalpies on average without the coupling, and 0.03 below with it.", "The hull is built from a list of measured and predicted phases of these elements, in the same method. Most of those were relaxed by a learned potential and then loosely by DFT, which in a few left the potential's cell as it was.", "Without spin–orbit coupling, which lowers free atoms of Tl, Pb, Bi and Po, the cohesive energy is too high.", "A label such as Se1 counts that element's sites, in the structure's order.", "Our list of phases has no other structure of this formula, so none was compared.", "Without spin–orbit coupling, the gap in r²SCAN+rVV10 of a compound of Pb, Bi or Po can be far wider than the real one, as it is in PbTe and Bi₂Te₃.", "With spin–orbit coupling a gap in r²SCAN+rVV10 is usually too narrow, so it needn't be nearer the real one than the gap without."], "caution": "Some of these results are doubtful; see the notes after them.", "values": {"formation_energy_eV_per_atom": -0.63, "energy_above_hull_meV_per_atom": 71, "cohesive_energy_eV_per_atom": 3.41, "band_gap_eV": 1.44, "gap_is_direct": false, "least_direct_gap_eV": 1.61, "density_g_per_cm3": 5.38, "volume_Å3_per_atom": 28.97, "magnetic_order": "none", "formation_energy_with_spin_orbit_eV_per_atom": -0.601, "band_gap_with_spin_orbit_eV": 1.25, "least_direct_gap_with_spin_orbit_eV": 1.39, "dimensions_of_bonding": 2, "is_polar": false, "nearest_neighbours_Å": {"Al–Se": 2.4, "In–Se": 2.56, "Bi–Se": 2.89}, "neighbours": {"Bi": "6 Se (2 at 2.89, 2 at 2.92 and 2 at 3.10 Å) [BiSe₆ octahedron, angles 81 to 108°]", "In": "5 Se (4 at 2.56 to 2.75 and 1 at 3.19 Å)", "Al": "4 Se (2 at 2.40 and 2 at 2.42 Å) [AlSe₄, with angles of 95, 107, 108 and 142°]", "Se1": "1 Al at 2.42 Å, 2 Bi at 2.89 and 2.92 Å and 1 In at 3.19 Å", "Se2": "1 Al at 2.40 Å, 1 In at 2.56 Å (Al–Se–In 114°) and 1 Bi at 3.10 Å", "Se3": "3 In (1 at 2.59, 1 at 2.64 and 1 at 2.75 Å)"}, "shortest_distances_of_other_pairs_Å": {"In–In": 3.57, "Bi–Al": 3.58}, "lowest_mixture_of_other_formulas": [{"formula": "InAlSe3", "space_group": "P6_1", "share_of_atoms": 0.5, "formation_energy_eV_per_atom": -0.847, "structure_is_from": "the Materials Project"}, {"formula": "Bi2Se3", "space_group": "R-3m", "share_of_atoms": 0.25, "formation_energy_eV_per_atom": -0.439, "structure_is_from": "the Materials Project"}, {"formula": "In2Se3", "space_group": "I4_1/amd", "share_of_atoms": 0.25, "formation_energy_eV_per_atom": -0.674, "structure_is_by_analogy": true}], "energy_above_that_mixture_meV_per_atom": 71}, "structure": {"cell": {"a": 12.941, "b": 13.558, "c": 7.114, "beta": 111.82}, "sites": [["Bi", "4e", 0, 0.0926, 0.25], ["In", "8f", 0.1039, 0.4107, 0.1407], ["Al", "4e", 0, 0.8284, 0.25], ["Se", "8f", 0.1316, 0.0656, 0.6798], ["Se", "8f", 0.1309, 0.2299, 0.0687], ["Se", "8f", 0.1248, 0.4121, 0.5242]], "relaxed_in": "r²SCAN+rVV10", "before_relaxation": {"source": "a calculated one from the Alexandria database", "space_group": "C2/c", "cell": {"a": 14.531, "b": 13.969, "c": 7.176, "beta": 110.81}, "sites": [["Bi", "4e", 0, 0.083, 0.25], ["In", "8f", 0.075, 0.4044, 0.1084], ["Al", "4e", 0, 0.8331, 0.25], ["Se", "8f", 0.1188, 0.0625, 0.6809], ["Se", "8f", 0.119, 0.2329, 0.0504], ["Se", "8f", 0.1233, 0.4263, 0.5056]]}}, "notes_on_the_results": {"notes": ["Through its 6 Se, Bi shares edges with 2 Bi and 3 Al, and corners with 6 In. Through its 5 Se, In shares edges with 2 In, and corners with 3 Bi, 2 In (In–Se–In 111°) and 2 Al. Through its 4 Se, Al shares edges with 3 Bi, and corners with 4 In.", "The strongest bonds, judged by their lengths, form layers, and the shortest contact between those is In–Se at 3.19 Å.", "The formation energy is relative to rhombohedral Bi, fcc In, fcc Al and trigonal Se.", "No moments survive from a start with parallel spins.", "The band gap is indirect, from a point near k = (1.02, 0, −0.44) to a point near k = (0.13, 0, 0). The least direct gap lies at Γ. Here k is in the reciprocal axes of the conventional cell.", "Its band edges weren't searched for again with spin–orbit coupling, so its gap with that may be too wide."]}, "run_times": {"relaxation_and_ground_state": ["The learned potential PET-MAD, first guess at the structure, which DFT may not use (20 atoms): 9 s on 4 vCPUs (Intel Xeon).", "r²SCAN+rVV10 single point (20 atoms, 18 k-points, spin-polarised): 14 s on 16 vCPUs (AMD EPYC).", "r²SCAN+rVV10 single point (20 atoms, 12 k-points): 16 s on 4 vCPUs (AMD EPYC).", "r²SCAN+rVV10 relaxation, 2 runs (20 atoms): 18 s (75 k-points, 2 steps) and 33 s (18 k-points, 12 steps) on 16 vCPUs (AMD EPYC).", "r²SCAN+rVV10 single point with band energies, 3 runs (20 atoms, 18 k-points): from 12 s (bands at 10 k-points) to 22 s (bands at 61 k-points) on 16 vCPUs (AMD EPYC), summing to 46 s.", "r²SCAN+rVV10+SOC single point with band energies (20 atoms, 12 k-points, bands at 13 k-points): 21 s on 16 vCPUs (AMD EPYC).", "Together these used 37 vCPU-minutes."]}}